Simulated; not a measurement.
{"formula": "Zr6RuIr5", "space_group": "P2/m", "property": "optical response and colour of a metal", "method": {"name": "r²SCAN", "program": "dft", "known_error": "In our tests on 21 metals, its reflectance near 633 nm missed the measured one by 4 percentage points in the median, but by 19 to 28 in copper, TiN and AuAl₂, and in an earlier test by 38 in VN."}, "notes": ["The spectrum is that of independent particles, without local fields or spin–orbit coupling. The free electrons' damping isn't calculated, but taken as 0.1 eV. The transitions between bands are smeared by 0.1 eV, and their lifetimes, which would smooth peaks and dips, are left out.", "A reflectance is a flat surface's at normal incidence, and the colour is that of its mirror reflection in daylight. They and ε are means over polarisations. The film is free-standing and has that mean ε, and the sunlight is AM1.5G. The sphere is far smaller than the wavelength, and a value for a range is a mean over photon energy. The dip is the lowest clear local minimum from 390 to 750 nm, and its place is only rough.", "The lowest plasmon is taken as the first energy at which ε₁ rises through zero with an ε₂ under 2, or under 5 if that zero is sharp. The strongest peak of energy loss can lie far higher. Over 8 eV ε₁ often grazes zero, so the plasmon can be many eV wide, and another zero could have counted. Its energy hasn't been tested against measurement."], "values": {"unscreened_plasma_energy_of_free_electrons_eV": 4.3, "least_unscreened_plasma_energy_over_polarisations_eV": 3.52, "polarisation_of_plasmon_and_onset": "in the direction in which the crystal conducts best", "lowest_plasmon_eV": 14.11, "interband_onset_eV": null, "reflectance_percent": {"450 nm": 46, "550 nm": 54, "633 nm": 58, "650 nm": 58}, "permittivity_at_633_nm": {"ε1": -1.5, "ε2": 24}, "dip_in_reflectance": {"wavelength_nm": 400, "reflectance_percent": 44}, "interband_ε2": {"0.5 eV": 59, "0.75 eV": 46, "1 eV": 32, "1.25 eV": 32, "1.5 eV": 28, "2 eV": 23, "3 eV": 15, "5 eV": 13}, "plasmonic_quality_−ε1/ε2_at_633_nm": 0.06, "colour_CIELAB": {"L*": 78, "a*": 1, "b*": 8, "C*": 8}, "sunlight_absorbed_by_an_opaque_piece_percent": 42, "daylight_through_a_10_nm_film_percent": 22, "width_of_hyperbolic_range_eV": 0.0, "absorption_of_a_small_sphere_in_water_um2_per_um3": {"400 to 700 nm": 14, "700 to 1350 nm": 4.6}, "mean_interband_ε2_from_800_to_2500_nm": 37}, "structure": {"cell": {"a": 4.775, "b": 6.259, "c": 7.389, "beta": 105.58}, "sites": [["Zr", "2i", 0, 0.2501, 0], ["Zr", "4o", 0.3592, 0.2499, 0.6613], ["Ru", "1d", 0.5, 0, 0], ["Ir", "1e", 0.5, 0.5, 0], ["Ir", "2m", 0.1147, 0, 0.3163], ["Ir", "2n", 0.1113, 0.5, 0.3174]], "relaxed_in": "r²SCAN", "starting_structure": "a calculated one from the Alexandria database"}, "ground_state": {"method": "r²SCAN", "program": "dft", "energy_above_hull_meV_per_atom": 79, "magnetic_order": "none"}, "notes_on_the_results": {"notes": ["The free electrons' plasma energy is 4.30 eV (4.9 at 28° from a, 4.3 along b and 3.5 at 43° from c). The plasmon is given for light polarised in the direction in which the crystal conducts best. That polarisation's ε₁ first rises through zero at 1.80 eV, but with an ε₂ of 20 that is too damped to count as a plasmon. The lowest zero that is sharp, or has little loss, is the plasmon at 14.11 eV.", "Up to 8 eV, the mean ε₂ of the transitions between bands has a local peak of 19 at 4.0 eV. For light polarised in the direction in which the crystal conducts best, the ε₂ of the transitions between bands is already over 1 at 0.3 eV, the lowest energy that is looked at, so no onset is given. A clear window, in which it stays under 1 just above the plasmon, is looked for only where the plasmon lies under 5 eV.", "At 633 nm, by axis, ε is −2.7 + 22i at 28° from a, −2.4 + 31i along b and 0.62 + 20i at 12° from c. Depending on the polarisation, the reflectance runs from 53 to 62%, a contrast of 8 points by the unrounded values.", "The absorption of a small sphere of it in water has no strong, clear peak between 0.5 and 5 eV, but rises to 41 μm² per μm³ by 5 eV. The sphere's plasmon needs ε₁ near −3.5 and a small ε₂.", "From 0.68 eV to 2.69 eV, ε₁ is negative for one polarisation and positive for another, and that is the widest of several such stretches. But to count as hyperbolic it has to be larger in size than ε₂ in both, and no such range is 0.05 eV wide. Within that stretch it comes nearest at 1.08 eV, where ε is −22 + 29i at 31° from c and 16 + 36i at 46° from a."]}, "run_times": {"this_property": ["r²SCAN single point with independent-particle optics (12 atoms, 270 k-points, 135-point k-mesh for the optics, 211 bands, k·p interpolation between the k-points): 69 s on 16 vCPUs (Intel Xeon)."]}}